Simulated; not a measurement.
{"formula": "Zn2CrTa2O8", "space_group": "P-1", "property": "effective masses", "method": {"name": "r²SCAN+U without spin–orbit coupling or phonons, as the bare bands' conductivity masses, averaged over each edge's carriers at 300 K", "program": "The DFT code and BoltzTraP2 26.3.1"}, "notes": ["A carrier's mass is the harmonic mean over directions.", "The distance to the next band is the least at one k-point, among the states within 0.1 eV of the edge.", "The moments are held in their order, which a real crystal may have lost at 300 K. Another order, even of nearly the same energy, can halve or double a heavy mass.", "Values are capped at 50 mₑ. A heavier mass is only rough, and the interpolation's noise can make it far too light.", "These masses can depend strongly on the U, and with the same U two codes differed by a quarter in one of our tests. Real carriers in such a crystal may hop as small polarons, which are left out.", "Coordinates of k are in the reciprocal axes of the conventional cell.", "The remaining notes are on the crystal's structure and ground state.", "In our tests on oxides, the gap in r²SCAN with a U missed measured ones by 0.5 eV on average, and was about as often too wide as too narrow.", "r²SCAN+U can choose the wrong magnetic order, or give one to a crystal that really has none."], "caution": "Some of these results are doubtful; see the notes after them.", "values": {"electron_mass_mₑ": 4.4, "electron_masses_by_direction_mₑ": {"at 11° from [11−1]": 2.4, "at 8° from [111]": 6.0, "at 15° from [1−10]": 11}, "electron_density_of_states_mass_mₑ": 6.0, "effective_density_of_conduction_states_at_300_K_per_cm3": 3.7e+20, "conduction_bottom_at": "Γ", "distance_to_the_next_conduction_band_of_its_spin_eV": 0.21, "hole_mass_mₑ": "over 50", "hole_masses_by_direction_mₑ": {"at 26° from the normal to the ac plane": 30, "at 22° from the normal to the bc plane": "over 50", "at 12° from c": "over 50"}, "hole_density_of_states_mass_mₑ": 22, "effective_density_of_valence_states_at_300_K_per_cm3": 2.6e+21, "valence_top_at": "near k = (−0.2, 0.14, 0.17)", "distance_to_the_next_valence_band_of_its_spin_eV": 1.04}, "structure": {"cell": {"a": 5.205, "b": 5.946, "c": 9.985, "alpha": 104.79, "beta": 90.94, "gamma": 91.24}, "sites": [["Zn", "2i", 0.2379, 0.0677, 0.4398], ["Zn", "2i", 0.2652, 0.6269, 0.5581], ["Cr", "2i", 0.248, 0.8578, 0.0029], ["Ta", "2i", 0.2292, 0.4708, 0.234], ["Ta", "2i", 0.2666, 0.2133, 0.7645], ["O", "2i", 0.0671, 0.7085, 0.1455], ["O", "2i", 0.067, 0.4137, 0.6388], ["O", "2i", 0.0687, 0.2149, 0.1204], ["O", "2i", 0.1347, 0.9452, 0.6128], ["O", "2i", 0.3624, 0.3454, 0.3869], ["O", "2i", 0.414, 0.052, 0.882], ["O", "2i", 0.4365, 0.7923, 0.3644], ["O", "2i", 0.4427, 0.5153, 0.8539]], "relaxed_in": "r²SCAN+U (U = 1 eV on Cr)", "starting_structure": "a calculated one from the Materials Project"}, "ground_state": {"method": "r²SCAN+U", "program": "dft", "energy_above_hull_meV_per_atom": 73, "magnetic_order": "antiferromagnetic"}, "notes_on_the_results": {"notes": ["Holes, whose edge lies at a point near k = (−0.2, 0.14, 0.17): 29.9 mₑ at 26° from the normal to the ac plane, 86 at 22° from the normal to the bc plane and 140 at 12° from c, with a harmonic mean of 57. Their density-of-states mass, with all bands and valleys, is 21.9 mₑ. At the edge's own wavevector, the next band of its spin lies 1.13 eV lower. Among the states within 0.1 eV of the edge, that vertical distance falls to about 1.04 eV.", "HSE06 puts the conduction bottom near k = (0.45, −0.23, 0.11), so the electrons' masses may differ from these.", "The gap of these bands, 1.35 eV, is well under HSE06's, 2.58, but HSE06 can overstate the gaps of such compounds, so either may be the nearer."], "on_the_method": {"known_error": "We have no test on magnets or on bands as narrow as its electrons' and holes', whose masses depend strongly on the functional and the U, and whose real carriers often hop as small polarons."}}, "run_times": {"this_property": ["r²SCAN+U single point with band energies, 5 runs (26 atoms, 140 k-points, spin-polarised): from 53 s (bands at 1 k-point) to 3.6 min (bands at 320 k-points) on 16 vCPUs (AMD EPYC), summing to 11 min.", "BoltzTraP2, band interpolation and Boltzmann transport (26 atoms, 8 bands, 363 irreducible k-points): 5 s on 4 vCPUs (Intel Xeon).", "Together these used 2.8 vCPU-hours."]}}